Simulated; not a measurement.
{"formula": "Sc4SeS3", "space_group": "Cmmm", "property": "surface energy and work function", "of": {"face": "(2 0 1)", "termination": "Sc, with Sc2SeS3 at 0.12 Å beneath it as cut"}, "method": {"name": "r²SCAN on a slab", "program": "dft", "known_error": "In our r²SCAN tests, work functions were 0.2 eV too low on average and up to 0.7 (37 faces of 16 crystals), and five elements' mean surface energies within 21% of measurement; compounds' are untested."}, "notes": ["The surface stress is rough: in our test on one face of a metal, it went from 0.8 to 1.9 N/m with the mesh and the thickness.", "The cut breaks 10.8 Sc–S (2.53 to 2.64 Å), 9.0 Sc–Sc (3.41 to 3.56 Å) and 3.6 Sc–Se (2.76 Å) bonds per nm², for the two new faces together.", "The slab is bare and stoichiometric. A learned potential (PET-OMat) chose its cut and starting positions, from which r²SCAN relaxed it. A reconstruction may have been missed, and no other thickness was tried."], "caution": "The crystal's structure or ground state is in some doubt; see the notes after the results.", "structure": {"cell": {"a": 7.48, "b": 10.549, "c": 3.724}, "sites": [["Sc", "4g", 0.2283, 0, 0], ["Sc", "4j", 0, 0.2384, 0.5], ["Se", "2c", 0.5, 0, 0.5], ["S", "2d", 0, 0, 0.5], ["S", "4e", 0.25, 0.25, 0]], "relaxed_in": "r²SCAN", "starting_structure": "a calculated one from the Alexandria database", "slab": {"atoms": 32, "thickness_A": 10.6, "surface_cell": {"a": 7.46, "b": 7.46, "gamma": 90.0}}}, "values": {"surface_energy_J_per_m2": 0.61, "work_function_eV": 2.73, "tensile_surface_stress_averaged_over_directions_N_per_m": 2.2, "outer_atoms_move_out_from_slab_middle_A": {"Sc": -0.24}}, "ground_state": {"method": "r²SCAN", "program": "dft", "energy_above_hull_meV_per_atom": 32, "magnetic_order": "none"}, "notes_on_the_results": {"notes": ["The remaining notes are on the crystal's structure and ground state.", "Another structure of this formula, one built by analogy with a form of Y₄SeS₃, in space group P6_3/mmc, lies 21 meV per atom below the crystal."]}, "run_times": {"this_property": ["The learned potential PET-OMat, first guess at the structure, which DFT may not use (8 atoms): 8 s on 4 vCPUs (AMD EPYC).", "The learned potential PET-OMat, screening and relaxations of candidate slabs, 3 runs (at most 112 atoms): from 27 s (1 face) to 2.5 min (13 faces) on 16 vCPUs (AMD EPYC), summing to 4.1 min.", "r²SCAN relaxation in a fixed cell, 3 runs (cell with vacuum, 5 steps): from 23 s (32 atoms, 25 k-points) to 73 s (48 atoms, 30 k-points) on 16 vCPUs (AMD EPYC), summing to 2.0 min.", "r²SCAN single point, 6 runs: from 16 s (8 atoms, 1,560 k-points) to 61 s (48 atoms, 72 k-points, cell with vacuum) on 16 vCPUs (AMD EPYC), summing to 3.0 min.", "Together these used 2.4 vCPU-hours.", "These runs were for 3 cuts of its faces together."]}}